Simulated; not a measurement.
{"material": "amorphous Al₃₆Zr₃₃Hf₃₁ oxide", "family": "amorphous high-κ oxides", "design": {"base": "Al", "second": "Zr", "second_percent": 33, "third": "Hf", "third_percent": 31, "fourth": null, "fourth_percent": 0, "nitrogen": 0}, "nominal_atomic_percent": {"Al": 12.77, "Hf": 10.99, "O": 64.54, "Zr": 11.7}, "method": "One cell of this glass, which learned potentials quenched from the melt and DFT then relaxed. One cell's values scatter about the glass's. Springs kept the hot anions from pairing. So fast a quench leaves more disorder than a real glass has, and the composition may really crystallise or unmix. VASP then calculated the cells in r²SCAN+rVV10 at one k-point, without spin. A cell counts as relaxed if no force is over 0.15 eV/Å. A learned potential proposes how the ions follow a strain or a field, and directions in which it slides are pinned. That can leave one cell's modulus a fifth too high. The moduli are Voigt's averages, an upper bound. Neighbours are counted within 1.32 times the cation's usual distance to its three nearest anions, and their means are over the cations. The mean bond length averages each kind of bond's median. The formation energy is from the elements' crystals and molecules, whose runs had their own cutoff and k-meshes, with no correction. The electrons' responses are plain r²SCAN's. The spectrum is of independent electrons on a finer mesh, with the empty bands raised by HSE06's shift. Tauc's line is fitted where α is 30,000 to 200,000 per cm, and no gap is given where it ends well below the cells' lowest transitions. The index is at 633 nm, from ε∞ in a finite field, with that spectrum's dispersion.", "check_against_measurements": {"summary": "Against measurements on dense films and bulk glasses of oxides and oxynitrides, this method's mean error, and its root-mean-square error in a change, were: density 1% low and 5% (45 cases); Young's modulus 18% low and 21% (29 cases); index 1% high and 3% (34 cases); dielectric constant κ 3% low and 37% (76 cases); Tauc gap 13% low and 23% (31 cases, and 1 with no value). Over amorphous materials of all sorts, they were 1% high and 2% for 50 bond lengths, and 1% high and 13% for 53 coordination numbers. No formation energy or thermal conductivity was compared.", "properties": {"density": {"bar": "met", "least_change_taken_as_resolved": "12%"}, "Young's modulus": {"bar": "missed, with an error in a change of 21% (23% among films), against a bar of 11% and 64% for predicting no change", "least_change_taken_as_resolved": "26%"}, "refractive index": {"bar": "missed, with an error in a change of 4.1% among films, against a bar of 3.5% and 19% for predicting no change", "least_change_taken_as_resolved": "7%"}, "dielectric constant κ": {"bar": "missed, with an error in a change of 37% (45% among films), against a bar of 15% and 90% for predicting no change", "least_change_taken_as_resolved": "57%"}, "Tauc gap": {"bar": "missed, with an error in a change of 23%, against a bar of 9% and 39% for predicting no change", "least_change_taken_as_resolved": "26%"}, "mean bond length": {"bar": "missed, with an error in a change of 2.7% among films, against a bar of 2% and 22% for predicting no change", "least_change_taken_as_resolved": "4%"}, "mean coordination number": {"bar": "missed, with an error in a change of 13% (15% among films), against a bar of 10% and 69% for predicting no change", "least_change_taken_as_resolved": "17%"}}}, "known_limit": "In the comparison with measurements, five of nine films with much La or Zr had a calculated κ of 1.6 to 1.8 times the measured one, though two of LaLuO₃ had a third too little. So a rise in κ that comes from adding either may not be real.", "atoms_in_the_cell": {"Al": 12, "Hf": 11, "O": 64, "Zr": 12}, "density_g_per_cm3": 6.322, "youngs_modulus_gpa": 148.273, "mean_coordination": 6.0, "mean_bond_length_angstrom": 2.046, "formation_energy_ev_per_atom": -3.552, "static_dielectric_constant": 17.571, "refractive_index": 2.026, "tauc_gap_ev": 5.256, "bulk_modulus_gpa": 117.177, "shear_modulus_gpa": 57.51, "electronic_dielectric_constant": 3.991, "hse06_gap_between_levels_at_gamma_ev": 5.189, "failures": [], "structure_from_the_learned_potential": {"cubic_cell_side_angstrom": 10.512, "positions_angstrom": {"Al": [[7.182, 5.721, 5.03], [5.793, 1.39, 2.777], [9.533, 0.813, 8.708], [0.489, 0.245, 0.789], [8.109, 2.644, 7.541], [9.659, 4.091, 4.297], [9.645, 5.393, 6.842], [6.582, 8.537, 6.897], [10.097, 1.279, 3.205], [5.771, 8.264, 10.181], [6.292, 2.51, 5.604], [0.798, 3.185, 7.225]], "Hf": [[3.288, 10.117, 1.384], [2.897, 1.857, 4.546], [7.134, 6.06, 1.363], [4.908, 4.422, 3.496], [7.766, 9.543, 1.608], [7.118, 5.945, 8.473], [1.489, 3.177, 1.896], [1.76, 8.937, 4.06], [2.516, 8.167, 9.3], [7.822, 0.054, 4.836], [1.284, 5.015, 9.781]], "O": [[0.279, 6.64, 6.076], [7.186, 1.033, 1.728], [6.164, 3.095, 2.565], [3.998, 1.246, 7.773], [0.567, 4.689, 3.34], [4.062, 8.534, 0.088], [5.208, 8.53, 5.59], [2.963, 6.093, 9.439], [9.079, 10.386, 3.331], [4.118, 0.964, 2.701], [0.245, 4.75, 8.137], [8.355, 6.417, 10.143], [3.951, 8.046, 7.826], [3.073, 3.601, 3.284], [5.884, 10.179, 7.448], [1.039, 7.15, 3.338], [4.233, 0.552, 10.278], [6.683, 6.39, 3.486], [5.846, 6.366, 10.129], [2.685, 4.23, 0.653], [2.112, 3.172, 8.65], [5.066, 5.144, 7.957], [9.376, 9.62, 8.311], [4.32, 6.155, 4.405], [2.106, 1.482, 0.92], [0.617, 6.838, 0.238], [6.726, 9.424, 3.466], [6.125, 1.12, 4.487], [1.778, 9.619, 0.052], [4.484, 2.858, 5.375], [7.95, 1.744, 5.985], [6.44, 4.168, 4.96], [0.682, 7.82, 8.448], [5.056, 5.349, 1.73], [6.524, 6.62, 6.418], [0.432, 1.022, 9.653], [8.79, 7.522, 1.853], [8.977, 2.614, 3.652], [3.58, 8.685, 2.852], [6.145, 2.597, 7.402], [9.912, 2.13, 7.563], [2.926, 5.028, 6.414], [2.59, 7.625, 5.5], [6.621, 7.961, 8.557], [0.195, 4.091, 5.772], [7.921, 1.565, 9.02], [8.188, 4.412, 7.529], [2.336, 9.944, 8.106], [9.525, 9.65, 0.508], [8.883, 6.891, 7.71], [3.003, 10.407, 5.046], [8.85, 5.453, 5.099], [6.278, 8.01, 1.467], [4.694, 3.01, 9.482], [1.271, 10.103, 2.45], [6.663, 9.857, 10.335], [1.107, 1.988, 3.651], [2.144, 2.396, 6.296], [0.297, 9.531, 5.296], [8.062, 8.979, 6.015], [10.071, 1.739, 1.504], [8.59, 4.877, 2.376], [7.15, 4.153, 0.289], [0.135, 4.319, 0.806]], "Zr": [[2.471, 1.166, 9.316], [1.622, 5.791, 4.961], [10.282, 6.185, 2.009], [4.488, 4.825, 10.298], [9.608, 7.964, 9.743], [5.322, 7.955, 3.533], [5.847, 1.04, 9.032], [3.989, 3.335, 7.403], [10.055, 8.459, 6.748], [8.093, 2.994, 1.576], [3.883, 9.882, 6.798], [4.289, 6.561, 6.48]]}}, "structure_relaxed_by_dft": {"cubic_cell_side_angstrom": 10.499, "positions_angstrom": {"Al": [[7.187, 5.717, 5.038], [5.792, 1.393, 2.778], [9.544, 0.821, 8.681], [0.469, 0.21, 0.77], [8.114, 2.654, 7.536], [9.647, 4.061, 4.244], [9.648, 5.405, 6.799], [6.572, 8.522, 6.876], [10.226, 1.104, 3.156], [5.776, 8.227, 10.167], [6.305, 2.506, 5.606], [0.814, 3.212, 7.19]], "Hf": [[3.322, 10.138, 1.348], [2.909, 1.875, 4.535], [7.123, 6.005, 1.388], [4.924, 4.424, 3.52], [7.749, 9.487, 1.629], [7.114, 5.933, 8.469], [1.48, 3.179, 1.901], [1.739, 8.953, 4.066], [2.501, 8.149, 9.329], [7.826, 0.066, 4.806], [1.264, 5.006, 9.768]], "O": [[0.283, 6.661, 6.027], [7.156, 1.017, 1.709], [6.183, 3.096, 2.604], [4.007, 1.255, 7.742], [0.584, 4.697, 3.313], [4.076, 8.542, 0.084], [5.18, 8.495, 5.587], [2.948, 6.089, 9.447], [9.011, 10.334, 3.26], [4.108, 0.983, 2.714], [0.254, 4.774, 8.099], [8.327, 6.447, 10.156], [3.929, 8.022, 7.834], [3.081, 3.616, 3.274], [5.868, 10.148, 7.433], [1.045, 7.174, 3.31], [4.264, 0.551, 10.26], [6.592, 6.33, 3.504], [5.841, 6.342, 10.123], [2.669, 4.214, 0.643], [2.103, 3.2, 8.631], [5.063, 5.137, 7.951], [9.351, 9.625, 8.266], [4.2, 6.15, 4.391], [2.128, 1.464, 0.914], [0.594, 6.83, 0.21], [6.66, 9.42, 3.47], [6.122, 1.128, 4.488], [1.757, 9.524, 0.183], [4.499, 2.888, 5.349], [7.96, 1.74, 5.983], [6.457, 4.165, 4.985], [0.695, 7.853, 8.405], [5.046, 5.317, 1.726], [6.512, 6.606, 6.411], [0.478, 0.959, 9.614], [8.736, 7.491, 1.947], [9.045, 2.525, 3.62], [3.524, 8.72, 2.844], [6.154, 2.593, 7.402], [9.92, 2.161, 7.569], [2.905, 5.033, 6.415], [2.557, 7.683, 5.512], [6.606, 7.938, 8.535], [0.217, 4.103, 5.73], [7.934, 1.566, 9.015], [8.193, 4.423, 7.514], [2.372, 9.947, 8.182], [9.501, 9.605, 0.493], [8.878, 6.891, 7.694], [2.977, 10.415, 5.056], [8.851, 5.435, 5.076], [6.243, 7.963, 1.484], [4.657, 2.983, 9.472], [1.073, 10.205, 2.543], [6.678, 9.805, 10.322], [1.134, 2.029, 3.655], [2.166, 2.41, 6.298], [0.25, 9.604, 5.266], [8.042, 8.966, 5.981], [10.076, 1.712, 1.472], [8.596, 4.842, 2.424], [7.177, 4.131, 0.322], [0.12, 4.299, 0.795]], "Zr": [[2.504, 1.23, 9.308], [1.654, 5.788, 4.92], [10.263, 6.198, 2.009], [4.467, 4.808, 10.292], [9.586, 7.973, 9.674], [5.265, 7.943, 3.508], [5.867, 1.025, 9.011], [3.993, 3.338, 7.379], [10.034, 8.459, 6.697], [8.131, 2.928, 1.603], [3.858, 9.858, 6.797], [4.273, 6.56, 6.492]]}}, "run_times": ["melt and quench on the learned potential PET-MAD-S 1.6 (with VASP's single points, to correct its pressure), 6 runs (96 to 104 atoms): 4,998 to 7,477 s each on 4 vCPUs (AMD EPYC).", "r²SCAN+rVV10 relaxation in VASP, 6 runs (96 to 104 atoms): 308 to 840 s each on 16 vCPUs (AMD EPYC, Intel Xeon).", "r²SCAN response to a field in VASP, 4 runs (96 to 104 atoms): 979 to 2,296 s each on 16 vCPUs (AMD EPYC, Intel Xeon).", "r²SCAN+rVV10 force constants in VASP, 4 runs (96 to 104 atoms): 503 to 751 s each on 16 vCPUs (AMD EPYC, Intel Xeon).", "r²SCAN+rVV10 elastic constants in VASP, 6 runs (96 to 104 atoms): 718 to 1,347 s each on 16 vCPUs (AMD EPYC, Intel Xeon).", "HSE06 levels in VASP, 4 runs (96 to 104 atoms): 165 to 339 s each on 16 vCPUs (AMD EPYC, Intel Xeon).", "r²SCAN optical spectrum in VASP, 4 runs (96 to 104 atoms): 488 to 2,161 s each on 16 vCPUs (AMD EPYC)."]}